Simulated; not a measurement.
{"formula": "LiMgBr3", "space_group": "C2/m", "property": "electric field gradients and quadrupole couplings", "method": {"name": "r²SCAN+rVV10", "program": "dft", "known_error": "In our tests on 74 crystals, 83 quadrupole couplings of various elements lay typically 10% from the measured ones, and within 25% four times in five, though small ones can be far off."}, "notes": ["The gradients are for atoms at rest. Vzz is the tensor's principal value of largest size. A coupling is the size of eQVzz/h, for the isotope's tabulated quadrupole moment Q (Stone, IAEA, INDC(NDS)-0833, 2021). A site's number counts its element's sites in the structure's order.", "The remaining notes are on the crystal's structure and ground state.", "The gap of a halide in r²SCAN+rVV10 is typically 25 to 35% too narrow, by our tests."], "values": {"sites": {"Li": {"Vzz_1e21_V_per_m2": 0.037, "asymmetry": 0.2, "isotope": "7Li", "quadrupole_coupling_size_MHz": 0.036, "highest_NQR_line_MHz": 0.018}, "Mg": {"Vzz_1e21_V_per_m2": 0.34, "asymmetry": 0.2, "isotope": "25Mg", "quadrupole_coupling_size_MHz": 1.63, "highest_NQR_line_MHz": 0.484}, "Br1": {"Vzz_1e21_V_per_m2": -18.3, "asymmetry": 0.05, "Vzz_axis": "at 90° to its shortest bond (to Mg)", "isotope": "79Br", "quadrupole_coupling_size_MHz": 137, "highest_NQR_line_MHz": 68.3}, "Br2": {"Vzz_1e21_V_per_m2": -8.81, "asymmetry": 0.68, "Vzz_axis": "towards a neighbouring Li", "isotope": "79Br", "quadrupole_coupling_size_MHz": 65.8, "highest_NQR_line_MHz": 35.3}}}, "structure": {"cell": {"a": 6.655, "b": 11.585, "c": 6.669, "beta": 109.71}, "sites": [["Li", "4g", 0, 0.1657, 0], ["Mg", "4h", 0, 0.3347, 0.5], ["Br", "4i", 0.2609, 0, 0.2558], ["Br", "8j", 0.2475, 0.3236, 0.2546]], "relaxed_in": "r²SCAN+rVV10", "starting_structure": "a calculated one from the Alexandria database"}, "ground_state": {"method": "r²SCAN+rVV10", "program": "dft", "energy_above_hull_meV_per_atom": 30, "magnetic_order": "none"}, "notes_on_the_results": {"notes": ["By Löwdin's projections, Br1's p orbital along the axis of Vzz holds 1.98 electrons, and the two across it 1.88 each on average; Br2's p orbital along the axis of Vzz holds 1.94 electrons, and the two across it 1.89 each on average. These counts move charge from anions to cations, so they compare only between sites with like neighbours, and to about 0.03 electron. In our tests an imbalance of under 0.2 electron followed the gradient poorly."]}, "run_times": {"this_property": ["r²SCAN+rVV10 single point with electric field gradients (10 atoms, 180 k-points): 11 s on 16 vCPUs (Intel Xeon).", "r²SCAN+rVV10 single point (10 atoms, 180 k-points): 10 s on 16 vCPUs (Intel Xeon).", "Together these used 5.6 vCPU-minutes."]}}